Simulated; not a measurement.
{"formula": "MnPd12Ag3", "space_group": "P4/mmm", "property": "orbital make-up of the electronic states", "method": {"name": "r²SCAN, with Löwdin's projections of the states", "program": "our DFT code", "known_error": "In our tests on 61 crystals, our DFT code and VASP agreed within 0.05 eV on a centre and 1 point on a share nine times in ten, but another choice of orbitals often changes a share by 10 to 60% of itself, and typically moves a centre by 0.1 eV, or by 0.3 for an early metal's d and 0.7 for a metal's p."}, "notes": ["Our DFT code projects the states on free atoms' orbitals, made orthogonal by Löwdin's method, and our own script averages over energy, so counts and shares are approximate.", "A shell's centre is the mean energy of the middle 80% of its filled states, over all its element's atoms, and its marks are the means around their 10% and 90% points. Its count includes its share of the bonds, so a formally empty shell has one too.", "Energies are from the Fermi level, and states are counted down to −12 eV. A shell may have gaps between its marks, so its centre is a mean and needn't be a level. Weight in a distant band can pull a mark far out, and the centre too.", "Densities of states are of both spins, and are converged to about 5%, except beside narrow peaks and in dips. Those at the Fermi level are averaged over about 0.1 eV, so beside a steep edge they take in its tail.", "The rest of the states lies in shells that aren't named, such as most elements' outer s, or in no orbital, as between the atoms. Most metals' empty p shells aren't projected on, so their neighbours' counts and shares take in part of that weight.", "The remaining notes are on the crystal's structure and ground state.", "r²SCAN can give a metal moments that are too large, or that the real one lacks, and can choose the wrong order."], "caution": "The crystal's structure or ground state is in some doubt; see the notes after the results.", "structure": {"cell": {"a": 3.941, "c": 15.759}, "sites": [["Mn", "1a", 0, 0, 0], ["Pd", "1c", 0.5, 0.5, 0], ["Pd", "1d", 0.5, 0.5, 0.5], ["Pd", "2h", 0.5, 0.5, 0.2475], ["Pd", "4i", 0, 0.5, 0.121], ["Pd", "4i", 0, 0.5, 0.3741], ["Ag", "1b", 0, 0, 0.5], ["Ag", "2g", 0, 0, 0.2481]], "relaxed_in": "r²SCAN", "starting_structure": "a calculated one from the Alexandria database"}, "values": {"filled_shells": {"Mn 3d": {"electrons_per_atom": 5.4, "centre_eV": -2.88, "lower_mark_eV": -4.6, "upper_mark_eV": -1.0}, "Pd 4d": {"electrons_per_atom": 9.4, "centre_eV": -2.39, "lower_mark_eV": -4.6, "upper_mark_eV": -0.6}, "Ag 4d": {"electrons_per_atom": 9.8, "centre_eV": -4.29, "lower_mark_eV": -5.3, "upper_mark_eV": -1.9}}, "states_at_the_fermi_level_per_eV_per_atom": 0.9, "mean_states_per_eV_per_atom_in_ranges_from_the_fermi_level": {"−1.5 to 0 eV": 1.71, "−0.3 to 0 eV": 0.95, "0 to 0.3 eV": 0.71, "0 to 1.5 eV": 0.37}, "shares_at_the_fermi_level_percent": {"Pd 4d": 86, "Ag 4d": 2, "Mn 3d": 1, "the rest": 12}, "states_at_the_fermi_level_per_eV_per_atom_of_its_element": {"Mn 3d": 0.16, "Pd 4d": 1.03, "Ag 4d": 0.077}}, "ground_state": {"method": "r²SCAN", "program": "our DFT code", "energy_above_hull_meV_per_atom": 12, "magnetic_order": "ferromagnetic", "kind_of_order_is_decided_in_this_method": false}, "notes_on_the_results": {"notes": ["Within 1.5 eV of the Fermi level the density of states, per eV and atom and averaged over about 0.1 eV, is highest (2.56) at −0.80 eV. Within 1.5 eV of the Fermi level it is lowest (0.21) at +0.65 eV.", "The remaining notes are on the crystal's structure and ground state.", "The magnetic order is undecided, since the lowest states are too close to rank with confidence."]}, "run_times": {"this_property": ["Our DFT code, r²SCAN single point with density of states (16 atoms, 243 k-points, 1,445-point k-mesh for the density of states, spin-polarised): 2.1 min on 16 vCPUs (Intel Xeon)."]}}